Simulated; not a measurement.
{"formula": "YMgSn2", "space_group": "I-42m", "property": "optical response and colour of a metal", "method": {"name": "r²SCAN", "program": "dft", "known_error": "In our tests on 21 metals, its reflectance near 633 nm missed the measured one by 4 percentage points in the median, but by 19 to 28 in copper, TiN and AuAl₂, and in an earlier test by 38 in VN."}, "notes": ["The spectrum is that of independent particles, without local fields or spin–orbit coupling. The free electrons' damping isn't calculated, but taken as 0.1 eV. The transitions between bands are smeared by 0.1 eV, and their lifetimes, which would smooth peaks and dips, are left out.", "A reflectance is a flat surface's at normal incidence, and the colour is that of its mirror reflection in daylight. They and ε are means over polarisations. The film is free-standing and has that mean ε, and the sunlight is AM1.5G. The sphere is far smaller than the wavelength, and a value for a range is a mean over photon energy.", "The lowest plasmon is taken as the first energy at which ε₁ rises through zero with an ε₂ under 2, or under 5 if that zero is sharp. The strongest peak of energy loss can lie far higher. Over 8 eV ε₁ often grazes zero, so the plasmon can be many eV wide, and another zero could have counted. Its energy hasn't been tested against measurement."], "caution": "The crystal's structure or ground state is in some doubt; see the notes after the results.", "values": {"unscreened_plasma_energy_of_free_electrons_eV": 2.38, "least_unscreened_plasma_energy_over_polarisations_eV": 2.04, "polarisation_of_plasmon_and_onset": "across c", "lowest_plasmon_eV": 13.69, "interband_onset_eV": null, "reflectance_percent": {"450 nm": 61, "550 nm": 59, "633 nm": 59, "650 nm": 59}, "permittivity_at_633_nm": {"ε1": 4.0, "ε2": 32}, "interband_ε2": {"0.5 eV": 30, "0.75 eV": 46, "1 eV": 39, "1.25 eV": 34, "1.5 eV": 32, "2 eV": 31, "3 eV": 20, "5 eV": 7.0}, "colour_CIELAB": {"L*": 81, "a*": 0, "b*": -1, "C*": 1}, "sunlight_absorbed_by_an_opaque_piece_percent": 41, "daylight_through_a_10_nm_film_percent": 15, "width_of_hyperbolic_range_eV": 0.0, "absorption_of_a_small_sphere_in_water_um2_per_um3": {"400 to 700 nm": 10, "700 to 1350 nm": 3.5}, "mean_interband_ε2_from_800_to_2500_nm": 37}, "structure": {"cell": {"a": 8.18, "c": 11.952}, "sites": [["Y", "4d", 0, 0.5, 0.25], ["Y", "4e", 0, 0, 0.1565], ["Mg", "8i", 0.1653, 0.1653, 0.3931], ["Sn", "8f", 0.3198, 0, 0], ["Sn", "8i", 0.1942, 0.1942, 0.661]], "relaxed_in": "r²SCAN", "starting_structure": "a calculated one from the Open Quantum Materials Database"}, "ground_state": {"method": "r²SCAN", "program": "dft", "energy_above_hull_meV_per_atom": 0, "magnetic_order": "none"}, "notes_on_the_results": {"notes": ["The free electrons' plasma energy is 2.38 eV (2.5 across c and 2.0 along c). The plasmon is given for light polarised across c, where the crystal conducts best. That polarisation's ε₁ first rises through zero at 0.31 eV, but with an ε₂ of 61 that is too damped to count as a plasmon. The lowest zero that is sharp, or has little loss, is the plasmon at 13.69 eV.", "Up to 8 eV, the mean ε₂ of the transitions between bands has a local peak of 47 at 0.8 eV. For light polarised across c, the ε₂ of the transitions between bands is already over 1 at 0.3 eV, the lowest energy that is looked at, so no onset is given. A clear window, in which it stays under 1 just above the plasmon, is looked for only where the plasmon lies under 5 eV.", "At 633 nm, depending on the polarisation, it reflects 61% across c and 56% along c, a contrast of 4 points by the unrounded values.", "The absorption of a small sphere of it in water has no strong, clear peak between 0.5 and 5 eV, but rises to 71 μm² per μm³ by 5 eV. The sphere's plasmon needs ε₁ near −3.5 and a small ε₂.", "From 2.03 eV to 2.65 eV, ε₁ is negative for one polarisation and positive for another. But to count as hyperbolic it has to be larger in size than ε₂ in both, and no such range is 0.05 eV wide. Within that stretch it comes nearest at 2.40 eV, where ε is −4.0 + 27i across c and 3.4 + 26i along c.", "The remaining notes are on the crystal's structure and ground state.", "Learned potentials relaxed some other structures of this formula and put them higher, and DFT didn't calculate them, so one may still be lower."]}, "run_times": {"this_property": ["r²SCAN single point with independent-particle optics (16 atoms, 144 k-points, 36-point k-mesh for the optics, 230 bands, k·p interpolation between the k-points): 2.9 min on 4 vCPUs (AMD EPYC)."]}}